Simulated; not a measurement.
{"formula": "CdGa2Br2Cl2", "space_group": "C2/m", "property": "effective masses", "method": {"name": "r²SCAN+rVV10 without spin–orbit coupling or phonons, as the bare bands' conductivity masses, averaged over each edge's carriers at 300 K", "program": "The DFT code and BoltzTraP2 26.3.1", "known_error": "In our tests against HSE06 with spin–orbit coupling, r²SCAN's mean masses were 8% off for the electrons of 12 semiconductors and 13% off for the holes of nine, which were mostly too light."}, "notes": ["A carrier's mass is the harmonic mean over directions.", "The distance to the next band is the least at one k-point, among the states within 0.1 eV of the edge.", "Coordinates of k are in the reciprocal axes of the conventional cell.", "The remaining notes are on the crystal's structure and ground state.", "The gap of a halide in r²SCAN+rVV10 is typically 25 to 35% too narrow, by our tests."], "values": {"electron_mass_mₑ": 0.53, "electron_masses_by_direction_mₑ": {"along b": 0.44, "at 5° from a": 0.47, "at 5° from the normal to the ab plane": 0.78}, "electron_mass_within_layers_mₑ": 0.55, "electron_density_of_states_mass_mₑ": 0.85, "effective_density_of_conduction_states_at_300_K_per_cm3": 2e+19, "conduction_bottom_at": "near k = (0, 0.33, 0)", "distance_to_the_next_conduction_band_eV": 1.08, "hole_mass_mₑ": 1.7, "hole_masses_by_direction_mₑ": {"at 10° from the normal to the bc plane": 1.1, "along b": 2.0, "at 10° from c": 3.1}, "hole_mass_within_layers_mₑ": 1.8, "hole_density_of_states_mass_mₑ": 4.4, "effective_density_of_valence_states_at_300_K_per_cm3": 2.4e+20, "valence_top_at": "near k = (0.67, 0, 0)", "distance_to_the_next_valence_band_eV": 0.13}, "structure": {"cell": {"a": 14.002, "b": 3.966, "c": 8.045, "beta": 119.95}, "sites": [["Cd", "2a", 0, 0, 0], ["Ga", "4i", 0.1344, 0, 0.5571], ["Br", "4i", 0.4514, 0, 0.1849], ["Cl", "4i", 0.2069, 0, 0.2904]], "relaxed_in": "r²SCAN+rVV10", "starting_structure": "a calculated one from the Alexandria database"}, "ground_state": {"method": "r²SCAN+rVV10", "program": "dft", "energy_above_hull_meV_per_atom": 115, "magnetic_order": "none"}, "run_times": {"this_property": ["r²SCAN+rVV10 single point with band energies, 2 runs (7 atoms, 48 k-points): 8 s (bands at 2 k-points) and 20 s (bands at 85 k-points) on 4 vCPUs (Intel Xeon).", "r²SCAN+rVV10 single point with band energies, 4 runs (7 atoms, 48 k-points): from 10 s (bands at 292 k-points) to 18 s (bands at 320 k-points) on 16 vCPUs (Intel Xeon), summing to 51 s.", "BoltzTraP2, band interpolation and Boltzmann transport (7 atoms, 3 bands, 605 irreducible k-points): 7 s on 4 vCPUs (AMD EPYC).", "Together these used 16 vCPU-minutes."]}}